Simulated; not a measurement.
{"formula": "CaPt2Zn2", "space_group": "I4/mmm", "property": "electric field gradients and quadrupole couplings", "method": {"name": "r²SCAN", "program": "dft", "known_error": "These runs use's own PAW data, which differ from the ground state's."}, "notes": ["The gradients are for atoms at rest. Vzz is the tensor's principal value of largest size. A coupling is the size of eQVzz/h, for the isotope's tabulated quadrupole moment Q (Stone, IAEA, INDC(NDS)-0833, 2021). A site's number counts its element's sites in the structure's order.", "Spin–orbit coupling is left out, which can move the gradients at and beside Pt. In our tests it moved some heavy elements' by next to nothing, and Bi's in Bi₂Se₃ by over half."], "caution": "Some of these results are doubtful; see the notes after them.", "values": {"sites": {"Ca": {"Vzz_1e21_V_per_m2": 1.04, "asymmetry": 0.0, "isotope": "43Ca", "quadrupole_coupling_size_MHz": 1.02, "highest_NQR_line_MHz": 0.22}, "Pt1": {"Vzz_1e21_V_per_m2": 26.8, "asymmetry": 0.0, "Vzz_axis": "along c"}, "Pt2": {"Vzz_1e21_V_per_m2": -29.9, "asymmetry": 0.0, "Vzz_axis": "along c (towards a neighbouring Zn)"}, "Zn1": {"Vzz_1e21_V_per_m2": 10.1, "asymmetry": 0.64, "isotope": "67Zn", "quadrupole_coupling_size_MHz": 29.8, "highest_NQR_line_MHz": 8.36}, "Zn2": {"Vzz_1e21_V_per_m2": -7.56, "asymmetry": 0.0, "isotope": "67Zn", "quadrupole_coupling_size_MHz": 22.3, "highest_NQR_line_MHz": 6.69}}}, "structure": {"cell": {"a": 4.109, "c": 21.734}, "sites": [["Ca", "4e", 0, 0, 0.1306], ["Pt", "4d", 0, 0.5, 0.25], ["Pt", "4e", 0, 0, 0.4316], ["Zn", "4c", 0, 0.5, 0], ["Zn", "4e", 0, 0, 0.3182]], "relaxed_in": "r²SCAN", "starting_structure": "a calculated one from the Alexandria database"}, "ground_state": {"method": "r²SCAN", "program": "dft", "energy_above_hull_meV_per_atom": 38, "magnetic_order": "none"}, "notes_on_the_results": {"notes": ["By Löwdin's projections in the DFT code, Pt1's d orbitals hold 9.27 electrons, and dxy + dx²−y² − (dxz + dyz)/2 − dz² is −0.07, with z along the axis of Vzz; Pt2's d orbitals hold 9.34 electrons, and dxy + dx²−y² − (dxz + dyz)/2 − dz² is +0.06, with z along the axis of Vzz. These counts move charge from anions to cations, so they compare only between sites with like neighbours, and to about 0.03 electron. A positive imbalance makes Vzz more positive, but uneven p orbitals, which aren't counted, often outweigh it.", "The gradient at Pt1 and Pt2 is what is left of large parts that cancel.", "At Ca, Zn1 and Zn2, a coarser mesh of k-points may change the gradient by up to a quarter, or by 0.04 × 10²¹ V/m² where it is small.", "We haven't compared a gradient at Pt1 and Pt2 with measurement, so the known error doesn't cover it."]}, "run_times": {"this_property": ["r²SCAN single point with electric field gradients (10 atoms, 2,304 k-points): 3.0 min on 4 vCPUs (Intel Xeon).", "r²SCAN single point with electric field gradients on a coarser k-mesh as a check (10 atoms, 1,024 k-points): 49 s on 4 vCPUs (Intel Xeon).", "r²SCAN single point (10 atoms, 576 k-points): 29 s on 4 vCPUs (AMD EPYC).", "Together these used 17 vCPU-minutes."]}}